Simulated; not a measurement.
{"material": "amorphous As₃₄Ge₁₅Se₅₁", "nominal_atomic_percent": {"As": 34.0, "Ge": 15.0, "Se": 51.0}, "how_its_cells_were_made": "A learned potential (a NEP) cooled 6 melts of about 100 atoms (starting temperature 1200 K) at 0.7 K/ps, under 0.3 GPa, and another, PET-MAD, annealed them. VASP, in r²SCAN+rVV10 without spin, then relaxed each glass's atoms and volume at 0 K. The melts were cooled under a load, which was chosen to bring six trial glasses near their measured densities. So fast a quench leaves more disorder than a real glass has, and the composition may really crystallise or unmix.", "cell": "Number 5 of 6. One cell's values scatter about the glass's.", "atoms_in_the_cell": {"As": 34, "Ge": 15, "Se": 51}, "structure": {"method": "A learned potential's quench, last relaxed in r²SCAN+rVV10 by our DFT code.", "cubic_cell_side_angstrom": 14.31, "positions_angstrom": {"As": [[5.25, 14.03, 8.18], [2.75, 13.52, 7.95], [10.52, 7.73, 9.7], [4.09, 8.82, 11.07], [3.75, 5.49, 1.02], [5.13, 2.05, 8.98], [6.25, 9.83, 11.83], [13.54, 10.46, 1.5], [6.76, 6.04, 5.69], [14.12, 0.53, 2.84], [11.67, 5.54, 9.52], [2.37, 2.73, 8.46], [4.72, 1.21, 11.29], [6.95, 10.44, 9.49], [1.41, 0.8, 13.59], [4.35, 5.95, 7.96], [0.14, 4.11, 8.68], [8.43, 1.73, 0.79], [12.08, 9.02, 12.39], [3.71, 9.99, 8.86], [11.44, 7.49, 0.83], [2.09, 2.19, 1.23], [13.56, 2.89, 3.4], [7.61, 2.44, 9.27], [13.33, 13.98, 10.76], [12.49, 6.69, 13.05], [11.46, 0.56, 5.22], [1.11, 8.11, 0.86], [8.6, 13.97, 11.96], [5.08, 7.75, 6.38], [0.59, 11.66, 3.24], [7.92, 4.86, 9.29], [9.88, 9.5, 5.58], [6.73, 14.27, 1.31]], "Ge": [[11.27, 0.69, 8.49], [5.42, 7.12, 9.85], [12.94, 12.89, 13.86], [9.55, 11.8, 7.76], [7.26, 12.79, 13.65], [12.83, 6.06, 2.27], [6.2, 4.73, 3.68], [2.05, 6.67, 8.29], [7.16, 1.67, 11.61], [9.53, 5.72, 3.39], [4.79, 12.18, 3.56], [3.77, 3.1, 12.58], [4.83, 2.41, 6.04], [8.15, 11.13, 2.35], [2.68, 9.78, 4.84]], "Se": [[11.69, 5.84, 4.37], [0.63, 5.49, 6.79], [6.09, 5.79, 1.55], [3.5, 7.87, 0.9], [4.15, 11.3, 5.87], [9.63, 5.92, 1.02], [11.94, 12.32, 11.8], [3.26, 7.47, 4.81], [2.75, 10.69, 2.58], [7.26, 8.15, 8.72], [10.09, 9.98, 3.19], [5.89, 0.2, 5.94], [2.42, 1.97, 6.25], [6.55, 5.49, 11.18], [1.22, 5.57, 10.26], [11.56, 2.37, 6.86], [9.89, 4.12, 10.43], [10.99, 6.47, 7.47], [9.97, 0.63, 13.63], [0.59, 6.51, 13.49], [11.35, 1.91, 3.26], [6.11, 10.13, 2.93], [13.29, 3.92, 1.26], [8.38, 3.7, 3.85], [9.11, 14.13, 7.92], [13.85, 0.05, 5.18], [4.34, 2.12, 0.38], [8.04, 7.44, 4.23], [3.97, 5.46, 12.93], [11.49, 11.07, 6.65], [0.59, 7.0, 2.96], [8.58, 10.94, 0.01], [0.6, 11.6, 14.16], [9.25, 10.85, 9.95], [2.27, 0.47, 2.91], [5.32, 11.97, 12.45], [1.87, 0.73, 9.63], [11.82, 1.57, 10.61], [12.6, 8.9, 10.01], [9.87, 8.15, 12.36], [7.97, 10.84, 6.24], [13.33, 0.94, 13.8], [8.25, 13.42, 2.97], [1.56, 8.98, 8.36], [0.42, 10.32, 5.26], [7.39, 3.15, 13.47], [11.78, 12.18, 1.45], [2.72, 11.93, 9.84], [12.86, 13.24, 8.49], [1.4, 2.86, 12.33], [4.63, 3.0, 3.7]]}}, "density": {"method": "The volume that VASP's r²SCAN+rVV10 gave after the learned potential's quench.", "known_error": "It was about 4% under the measured density in 32 chalcogenide glasses and films.", "g_per_cm3": 4.34}, "thermal_conductivity": {"method": "Calculated by the harmonic theory of Allen and Feldman, in r²SCAN+rVV10 without spin, by our plane-wave PAW DFT code. That relaxed the cell's atoms again at its volume, to 0.003 eV/Å, and found its force constants by perturbation theory, at 300 eV and Γ. They were interpolated to 4×4×4 wavevectors. The long-ranged forces of the Born charges are left out in this cell, where the filled and empty levels at that k-point, which may be a defect's, lie within 0.5 eV, and the levels there are smeared by 0.05 eV. A mode's diffusivity sums its couplings to the others by the heat flux, and we gave that sum's delta function a Gaussian's standard deviation of 0.4 meV, which is four spacings of the lower half of the modes. The modes have Bose–Einstein statistics, and the structure is frozen at every temperature. Anharmonicity, the long free paths of sound waves, any electrons' heat and a film's interfaces are left out.", "known_error": "It usually reads low, and it failed its check on changes. For about 35 chalcogenide glasses and films at room temperature, it gave a median of about 0.75 of the measured value, and 0.6 to 1.15 for eight in ten. Most bulk selenides read about 0.7, as did Ge₂Sb₂Te₅, the best-measured film, while one laboratory's films and two Te-rich glasses mostly read high. It followed the changes among bulk Ge–Ga–Se glasses, but among like tellurides it did worse than assuming none. Other temperatures are unchecked, and many such glasses soften or crystallise below 600 K.", "at_300_k_w_per_m_k": 0.15, "along_x_y_and_z_at_300_k_w_per_m_k": [0.14, 0.157, 0.154], "by_temperature_w_per_m_k": {"100 K": 0.135, "150 K": 0.144, "200 K": 0.147, "250 K": 0.149, "300 K": 0.15, "400 K": 0.151, "500 K": 0.152, "600 K": 0.152}}, "run_times": ["r²SCAN+rVV10 relaxation, perturbation theory and Allen–Feldman sums in our DFT code (100 atoms): 921 s on 16 vCPUs (AMD EPYC)."]}